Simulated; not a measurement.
{"formula": "PdAg2Au6", "space_group": "C2/m", "property": "orbital make-up of the electronic states", "method": {"name": "r²SCAN, with Löwdin's projections of the states", "program": "our DFT code", "known_error": "In our tests on 61 crystals, our DFT code and VASP agreed within 0.05 eV on a centre and 1 point on a share nine times in ten, but another choice of orbitals often changes a share by 10 to 60% of itself, and typically moves a centre by 0.1 eV, or by 0.3 for an early metal's d and 0.7 for a metal's p."}, "notes": ["Our DFT code projects the states on free atoms' orbitals, made orthogonal by Löwdin's method, and our own script averages over energy, so counts and shares are approximate.", "A shell's centre is the mean energy of the middle 80% of its filled states, over all its element's atoms, and its marks are the means around their 10% and 90% points. Its count includes its share of the bonds, so a formally empty shell has one too.", "Energies are from the Fermi level, and states are counted down to −12 eV. A shell may have gaps between its marks, so its centre is a mean and needn't be a level. Weight in a distant band can pull a mark far out, and the centre too.", "Densities of states are of both spins, and are converged to about 5%, except beside narrow peaks and in dips. Those at the Fermi level are averaged over about 0.1 eV, so beside a steep edge they take in its tail.", "These states are calculated without spin–orbit coupling, which would split Au 5d.", "The remaining notes are on the crystal's structure and ground state.", "The crystal's structure is within 0.1 Å of space group Immm."], "caution": "Some of these results are doubtful; see the notes after them.", "values": {"filled_shells": {"Pd 4d": {"electrons_per_atom": 9.5, "centre_eV": -2.16, "lower_mark_eV": -4.9, "upper_mark_eV": -1.1}, "Ag 4d": {"electrons_per_atom": 9.9, "centre_eV": -4.53, "lower_mark_eV": -6.1, "upper_mark_eV": -2.7}, "Au 5d": {"electrons_per_atom": 9.8, "centre_eV": -4.18, "lower_mark_eV": -6.1, "upper_mark_eV": -2.2}}, "states_at_the_fermi_level_per_eV_per_atom": 0.26, "mean_states_per_eV_per_atom_in_ranges_from_the_fermi_level": {"−1.5 to 0 eV": 0.51, "−0.3 to 0 eV": 0.24, "0 to 0.3 eV": 0.29, "0 to 1.5 eV": 0.27}, "shares_at_the_fermi_level_percent": {"Au 5d": 20, "Pd 4d": 13, "Ag 4d": 3, "the rest": 63}, "states_at_the_fermi_level_per_eV_per_atom_of_its_element": {"Pd 4d": 0.32, "Ag 4d": 0.035, "Au 5d": 0.08}}, "structure": {"cell": {"a": 9.642, "b": 7.882, "c": 4.81, "beta": 119.29}, "sites": [["Pd", "2a", 0, 0, 0], ["Ag", "4i", 0.3322, 0, 0.3326], ["Au", "4h", 0, 0.1797, 0.5], ["Au", "8j", 0.1649, 0.3149, 0.1647]], "relaxed_in": "r²SCAN", "starting_structure": "a calculated one from the Alexandria database"}, "ground_state": {"method": "r²SCAN", "program": "our DFT code", "energy_above_hull_meV_per_atom": 68, "magnetic_order": "none"}, "notes_on_the_results": {"notes": ["Within 1.5 eV of the Fermi level the density of states, per eV and atom and averaged over about 0.1 eV, is highest (2.03) at the lower end of that range. Within 1.5 eV of the Fermi level it is lowest (0.24) at +1.30 eV.", "The rest of the states lies in shells that aren't named, such as most elements' outer s, or in no orbital, as between the atoms. At the Fermi level it is so large that the named shells are a poor description. Most metals' empty p shells aren't projected on, so their neighbours' counts and shares take in part of that weight."]}, "run_times": {"this_property": ["Our DFT code, r²SCAN single point with density of states (9 atoms, 324 k-points, 2,304-point k-mesh for the density of states): 44 s on 16 vCPUs (AMD EPYC)."]}}